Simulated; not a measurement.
{"case": "As in place of Si at the interface of Er₃Si₅(11-21) on Si(001)", "method": "The results below are calculated by density functional theory, and not measured. Each follows the name of its functional. The learned potential PET-MAD relaxed 276 starting structures. From its lowest and displacements of the best, r²SCAN in our DFT code (PAW, 500 eV, Gaussian smearing of 0.1 eV) relaxed 29 to 0.02 eV/Å on a shifted 3×3 k-mesh, and gave the listed sites' values on 6×6. The slab has a dipole correction. Its two ends are held, at the distance that PET-MAD's relaxation or else the clean cell gave, unless r²SCAN's stress across it was over 0.3 GPa and so reset that. HSE06, also in our DFT code, ran on the whole cell at r²SCAN's structures. Its value is its difference from r²SCAN on 2×2, added to r²SCAN's. Band edges are the bulk crystal's in the same functional, placed in the cell by the potential at its atoms. For the lower density, only each region's lowest site, and any undistorted rival of a distorted one, were relaxed again by r²SCAN in a wider cell, with spin where they had it and values on 2×2. The meshes leave a change of under about 0.03 eV between the densities unresolved. Er is trivalent, with its 4f shell in the core, and PET-MAD was given Y in its place. A site has spin only where a moment is given. Nothing has spin–orbit coupling.", "check_against_measurements": "This method failed its check against measurements: r²SCAN missed 14 segregation and partition energies at silicides and germanides by 0.46 eV (root mean square), against 0.28 eV for guessing zero, though nearly all of those rest on one study each and about half weren't at equilibrium. Its shifts at the lowest site missed 22 measured changes in the effective barrier, mostly at unknown densities of dopant, by 0.26 eV, against 0.29 eV for guessing no change, and had the right sign for only 11 of the 15 that were 0.1 eV or more. No measurement tested the segregation energy from the semiconductor's interior, which site is lowest, the barriers themselves, or any value in HSE06 or at the lower density.", "numerical_checks": "In 24 cases at contacts, r²SCAN single points in VASP came within 0.08 eV of our DFT code's for one segregation energy each and any shift, and a finer k-mesh moved those by up to 0.04 eV. A longer search found no lower site for that energy but for a form of Se in Si that only a dense sheet can take. A slab thinner by a fifth moved four dopants' energies at one contact by up to 0.07 eV from the semiconductor's interior and 0.13 eV from the metal's.", "limits": "This is one ordered interface at 0 K, with one dopant atom in each cell. It has no steps, dislocations, vacancies, clusters or second phases, which can dominate a real sample, and nothing tests whether so much of the dopant would dissolve.", "interface": "Calculated figures here are r²SCAN's, unless another method is named. Er₃Si₅ (AlB₂ type with ordered vacancies, space group P-62m, with a = 6.52 and c = 4.12 Å before straining) is laid with its (11-21) face on Si(001), and its [−1 1 0 0] direction along the semiconductor's [0 1 0]. The semiconductor has r²SCAN's own lattice, and the contact is strained to fit it, by −3.7% along that direction and +3.6% across it. This orientation was picked because it fits a small cell, and needn't be the one in which a real film grows. The Si ends in a plane of 4 Si, with 1 bond between those atoms. The next plane has 2 Si, and the one over it 1 Si. At the interface, 1 Si lies off the contact's own sites, and is counted with it. The bonds from the semiconductor to the contact, up to 1.2 times the sum of the covalent radii, are 5 Si–Si of 2.31 to 2.43 Å and 4 Si–Er of 3.00 to 3.33 Å. The contact lacks 1 Si, whose site 2.0 Å over the boundary is empty. The slab has 29 Å of the semiconductor under 15 Å of the contact. The contact's far face is held on the strained crystal's sites, and is bare. Hydrogen closes every bond of the semiconductor's far face. The learned potential PET-MAD searched over where each crystal ends and how the two lie, with single atoms of Er and Si added or removed, and r²SCAN relaxed 10 of its lowest structures. The lowest of those was taken. Short anneals with that potential then found no lower arrangement of the same atoms, and in r²SCAN another is only 0.18 eV higher. Er has its 4f shell in the core, and in that search the learned potential treated it as yttrium. The search may have missed a lower structure, and kept only abrupt ones, so any mixing or further reaction of the two crystals is left out. The structure wasn't compared with a measured one.", "definitions": "The segregation energy is that of the cell with As on the lowest site found at the interface, less that with it on the lowest found in one side's interior, both in place of Si. It is negative where the dopant prefers the interface, which reaches from about 3.6 Å under the boundary to 3.4 Å over it. The boundary is the height at which Si, below, meets Er₃Si₅. The energies in sites count from that lowest site at the interface. Every cell is neutral and has one dopant, so in an interior too the dopants form a sheet. Its carriers can pass to the other side, 1 to 2 nm away, so that reference isn't a bulk crystal's at a set Fermi level. The shift is the doped cell's barrier for electrons less the clean cell's, from the electrostatic potential at the deep atoms of each side, so that it includes any band bending in the first 1 to 2 nm. The barrier for holes changes by as much the other way. A barrier lies between the Fermi level and a band edge of bulk Si, and is negative where the Fermi level is in that band. As was also tried in place of Er or as an interstitial, with DFT only where the potential put that near the lowest. Sites that replace different atoms are compared at the chemical potentials that the crystals Si and Er₃Si₅ set.", "warnings": ["HSE06 had a coarse k-mesh here, on which other contacts' shifts were up to about 0.1 eV off.", "Some of these results are doubtful; see the notes after them."], "dopant_density_in_1e14_per_cm2": 1.69, "segregation_energy_eV": {"from the interior of Si": {"r2SCAN": -1.34, "HSE06": -1.39}, "from the interior of Er₃Si₅": {"r2SCAN": -0.51, "HSE06": -0.53}}, "electron_barrier_shift_eV": {"r2SCAN": -0.04, "HSE06": -0.06}, "lowest_site_at_the_interface": {"relaxed_in": "r2SCAN", "place": "the first atomic layer of Er₃Si₅", "sort": "in place of Si", "height_over_the_boundary_A": 0.5, "neighbours": "2 Si at 2.36 to 2.40 Å and 2 Er at 2.73 to 2.91 Å", "replaces_atom": 102}, "partition_energy_eV": {"inside Er₃Si₅ less inside Si": {"r2SCAN": -0.82, "HSE06": -0.87}}, "barriers_eV": {"r2SCAN": {"clean": {"for electrons": 0.58, "for holes": 0.2}, "doped": {"for electrons": 0.54, "for holes": 0.24}}, "HSE06": {"clean": {"for electrons": 0.77, "for holes": 0.38}, "doped": {"for electrons": 0.71, "for holes": 0.44}}}, "at_a_lower_density_in_r2SCAN": {"dopant_density_in_1e14_per_cm2": 0.42, "segregation_energy_eV": {"from the interior of Si": -1.13, "from the interior of Er₃Si₅": -0.48}, "electron_barrier_shift_eV": -0.01, "neighbours_at_the_interface": "2 Si at 2.35 to 2.40 Å and 2 Er at 2.72 to 2.92 Å"}, "sites": [{"relaxed_in": "r2SCAN", "place": "the interior of Si", "sort": "in place of Si", "height_over_the_boundary_A": -15.6, "neighbours": "4 Si at 2.44 Å", "replaces_atom": 43, "counts_as_the_interface": false, "energy_eV": {"r2SCAN": 1.34, "HSE06": 1.39}, "raises_the_upper_ends_levels_against_the_lowers_by_eV": {"r2SCAN": 0.67}}, {"relaxed_in": "r2SCAN", "place": "the seventh atomic layer of Si", "sort": "in place of Si", "height_over_the_boundary_A": -8.8, "neighbours": "4 Si at 2.42 to 2.43 Å", "replaces_atom": 70, "counts_as_the_interface": false, "energy_eV": {"r2SCAN": 1.24}, "raises_the_upper_ends_levels_against_the_lowers_by_eV": {"r2SCAN": 0.61}}, {"relaxed_in": "r2SCAN", "place": "the third atomic layer of Si", "sort": "in place of Si", "height_over_the_boundary_A": -3.4, "neighbours": "4 Si at 2.39 to 2.42 Å", "replaces_atom": 91, "counts_as_the_interface": true, "energy_eV": {"r2SCAN": 0.92, "HSE06": 0.87}, "electron_barrier_shift_eV": {"r2SCAN": -0.61, "HSE06": -0.81}}, {"relaxed_in": "r2SCAN", "place": "the first atomic layer of Si", "sort": "in place of Si", "height_over_the_boundary_A": -0.6, "neighbours": "3 Si at 2.42 to 2.52 Å and 2 Er at 3.14 to 3.51 Å", "replaces_atom": 97, "counts_as_the_interface": true, "energy_eV": {"r2SCAN": 0.29}, "electron_barrier_shift_eV": {"r2SCAN": -0.4}}, {"relaxed_in": "r2SCAN", "place": "the first atomic layer of Er₃Si₅", "sort": "in place of Si", "height_over_the_boundary_A": 0.5, "neighbours": "2 Si at 2.36 to 2.40 Å and 2 Er at 2.73 to 2.91 Å", "replaces_atom": 102, "counts_as_the_interface": true, "energy_eV": {"r2SCAN": 0.0, "HSE06": 0.0}, "electron_barrier_shift_eV": {"r2SCAN": -0.04, "HSE06": -0.06}}, {"relaxed_in": "r2SCAN", "place": "the third atomic layer of Er₃Si₅", "sort": "in place of Si", "height_over_the_boundary_A": 1.9, "neighbours": "2 Si at 2.35 to 2.50 Å and 4 Er at 2.94 to 3.14 Å", "replaces_atom": 103, "counts_as_the_interface": true, "energy_eV": {"r2SCAN": 0.04, "HSE06": 0.0}, "electron_barrier_shift_eV": {"r2SCAN": -0.04, "HSE06": -0.06}}, {"relaxed_in": "r2SCAN", "place": "the third atomic layer of Er₃Si₅", "sort": "in place of Si", "height_over_the_boundary_A": 2.2, "neighbours": "2 Si at 2.49 to 2.56 Å and 5 Er at 2.89 to 3.41 Å", "replaces_atom": 105, "counts_as_the_interface": true, "energy_eV": {"r2SCAN": 0.18}, "electron_barrier_shift_eV": {"r2SCAN": -0.02}}, {"relaxed_in": "r2SCAN", "place": "the interior of Er₃Si₅", "sort": "in place of Si", "height_over_the_boundary_A": 7.7, "neighbours": "2 Si at 2.54 to 2.64 Å and 6 Er at 2.91 to 3.08 Å", "replaces_atom": 121, "largest_move_of_another_atom_A": 1.0, "counts_as_the_interface": false, "energy_eV": {"r2SCAN": 0.51, "HSE06": 0.53}}, {"relaxed_in": "r2SCAN", "place": "the interior of Er₃Si₅", "sort": "in place of Si", "height_over_the_boundary_A": 9.6, "neighbours": "2 Si at 2.39 to 2.59 Å and 6 Er at 2.92 to 3.13 Å", "replaces_atom": 125, "counts_as_the_interface": false, "energy_eV": {"r2SCAN": 0.62}}], "change_in_an_electrons_potential_energy": {"about": "In r²SCAN, with the dopant on that lowest site: the median over the other atoms in slices of 4 Å, against the deep atoms of Si.", "height_over_the_boundary_A": [-29, -26, -22, -18, -14, -10, -6, -2, 2, 6, 10, 14], "eV": [0.0, 0.0, 0.0, 0.0, 0.0, 0.0, 0.0, -0.01, -0.01, 0.02, 0.03, 0.04]}, "structures": {"about": "Cartesian positions in Å, both relaxed in r²SCAN. The doped one has the lowest site at the interface, and began from PET-MAD's relaxed structure. Atoms count from 1.", "cell": [[7.6993, 0.0, 0.0], [0.0, 7.6993, 0.0], [0.0, 0.0, 58.9271]], "boundary_z": 36.98, "held_atoms": [1, 2, 9, 10, 17, 18, 25, 26, 33, 34, 35, 36, 37, 38, 39, 40, 138, 139, 140, 141, 142, 143, 144, 145], "clean": ["Si 1.615 5.769 7.873", "Si 1.963 7.694 9.159", "Si 3.884 3.845 10.519", "Si 3.847 5.770 11.878", "Si 5.772 1.921 13.239", "Si 5.775 3.846 14.600", "Si 0.000 7.695 15.962", "Si 7.700 1.922 17.323", "Si 1.615 1.920 7.874", "Si 1.963 3.845 9.159", "Si 3.884 7.695 10.518", "Si 3.847 1.920 11.879", "Si 5.772 5.770 13.239", "Si 5.775 7.695 14.600", "Si 0.000 3.846 15.962", "Si 7.700 5.770 17.324", "Si 5.465 5.769 7.873", "Si 5.813 7.694 9.159", "Si 0.034 3.845 10.518", "Si 7.697 5.770 11.878", "Si 1.922 1.921 13.239", "Si 1.925 3.846 14.600", "Si 3.850 7.695 15.961", "Si 3.850 1.921 17.321", "Si 5.465 1.920 7.873", "Si 5.813 3.845 9.159", "Si 0.034 7.695 10.518", "Si 7.697 1.920 11.878", "Si 1.922 5.770 13.239", "Si 1.925 7.695 14.600", "Si 3.850 3.846 15.961", "Si 3.849 5.771 17.322", "H 0.142 5.769 7.671", "H 2.182 5.769 6.500", "H 2.180 1.920 6.500", "H 0.142 1.920 7.673", "H 3.991 5.769 7.671", "H 6.031 5.769 6.500", "H 3.992 1.920 7.669", "H 6.032 1.920 6.500", "Si 1.926 5.771 18.685", "Si 1.926 7.697 20.045", "Si 3.851 3.846 21.412", "Si 3.851 5.774 22.771", "Si 5.779 1.920 24.134", "Si 5.778 3.849 25.491", "Si 0.004 7.696 26.875", "Si 0.005 1.936 28.227", "Si 1.942 5.762 29.595", "Si 1.930 0.005 30.935", "Si 3.871 3.848 32.411", "Si 1.926 1.922 18.684", "Si 1.927 3.846 20.047", "Si 3.851 7.697 21.408", "Si 3.851 1.920 22.774", "Si 5.780 5.773 24.130", "Si 5.784 7.694 25.497", "Si 0.003 3.852 26.855", "Si 0.005 5.763 28.237", "Si 1.948 1.926 29.573", "Si 1.977 3.831 30.963", "Si 3.859 0.021 32.294", "Si 5.774 5.771 18.684", "Si 5.774 7.697 20.044", "Si 7.699 3.846 21.405", "Si 7.699 5.772 22.763", "Si 1.921 1.921 24.130", "Si 1.921 3.850 25.484", "Si 3.849 7.692 26.841", "Si 3.848 1.921 28.188", "Si 5.757 5.768 29.574", "Si 5.757 0.011 30.903", "Si 0.003 3.819 32.230", "Si 5.774 1.922 18.683", "Si 5.773 3.846 20.046", "Si 7.699 7.697 21.404", "Si 7.699 1.921 22.766", "Si 1.921 5.775 24.126", "Si 1.918 7.696 25.493", "Si 3.846 3.850 26.839", "Si 3.845 5.770 28.204", "Si 5.756 1.938 29.559", "Si 5.740 3.846 30.945", "Si 7.675 0.009 32.251", "Si 3.876 5.853 33.714", "Si 5.837 1.866 35.117", "Si 5.760 3.864 36.368", "Si 3.871 1.869 33.757", "Si 5.871 5.785 35.003", "Si 6.613 7.634 36.326", "Si 0.004 5.749 33.540", "Si 1.863 1.847 35.014", "Si 1.833 3.895 36.179", "Si 5.948 6.898 38.513", "Si 7.677 1.924 33.620", "Si 1.863 5.878 34.959", "Si 1.401 7.690 36.438", "Si 3.659 4.083 37.575", "Er 5.676 3.975 39.400", "Er 3.044 6.722 39.163", "Er 0.394 1.217 38.985", "Si 0.079 3.909 37.706", "Si 3.244 2.158 38.978", "Si 5.222 1.135 39.633", "Si 0.239 5.863 39.315", "Er 3.417 1.698 41.843", "Er 0.677 4.452 41.851", "Er 5.841 6.790 41.637", "Si 6.653 1.963 41.486", "Si 0.972 7.603 41.480", "Si 3.501 4.554 41.106", "Si 2.927 6.532 42.212", "Si 5.469 3.890 42.260", "Er 1.055 7.014 44.403", "Er 6.006 2.046 44.413", "Er 3.428 4.463 44.232", "Si 4.252 7.311 44.085", "Si 6.288 5.265 44.103", "Si 1.043 2.055 43.442", "Si 0.550 4.080 44.739", "Si 3.055 1.566 44.741", "Er 6.353 4.620 46.962", "Er 3.604 7.373 46.951", "Er 1.033 2.058 46.776", "Si 1.843 4.913 46.637", "Si 3.888 2.868 46.625", "Si 6.413 7.422 46.098", "Si 5.851 1.713 47.321", "Si 0.705 6.878 47.324", "Er 3.966 2.242 49.485", "Er 1.215 4.995 49.491", "Er 6.364 7.386 49.315", "Si 7.196 2.516 49.227", "Si 1.490 0.526 49.229", "Si 4.027 5.053 48.665", "Si 3.459 7.031 49.893", "Si 6.005 4.482 49.894", "Er 1.565 7.548 52.061", "Er 6.525 2.588 52.061", "Er 3.952 4.975 51.882", "Si 4.786 0.121 51.748", "Si 6.797 5.809 51.748", "Si 1.627 2.650 51.205", "Si 1.063 4.636 52.427", "Si 3.613 2.085 52.427"], "doped": ["Si 1.615 5.769 7.761", "Si 1.963 7.694 9.046", "Si 3.883 3.838 10.406", "Si 3.846 5.760 11.767", "Si 5.770 1.905 13.128", "Si 5.772 3.828 14.490", "Si -0.003 7.672 15.853", "Si 7.696 1.896 17.214", "Si 1.615 1.920 7.761", "Si 1.963 3.845 9.046", "Si 3.883 7.687 10.406", "Si 3.846 1.911 11.767", "Si 5.770 5.755 13.128", "Si 5.772 7.677 14.490", "Si -0.003 3.822 15.852", "Si 7.696 5.744 17.214", "Si 5.465 5.769 7.761", "Si 5.813 7.694 9.046", "Si 0.034 3.837 10.406", "Si 7.695 5.760 11.767", "Si 1.921 1.905 13.128", "Si 1.922 3.828 14.489", "Si 3.847 7.672 15.851", "Si 3.846 1.895 17.213", "Si 5.465 1.920 7.761", "Si 5.813 3.845 9.046", "Si 0.034 7.687 10.406", "Si 7.695 1.911 11.767", "Si 1.921 5.755 13.128", "Si 1.922 7.677 14.490", "Si 3.847 3.822 15.851", "Si 3.846 5.745 17.213", "H 0.142 5.769 7.558", "H 2.182 5.769 6.388", "H 2.180 1.920 6.388", "H 0.142 1.920 7.560", "H 3.991 5.769 7.559", "H 6.031 5.769 6.388", "H 3.992 1.920 7.557", "H 6.032 1.920 6.388", "Si 1.922 5.739 18.576", "Si 1.921 7.662 19.937", "Si 3.845 3.806 21.304", "Si 3.845 5.732 22.665", "Si 5.772 1.871 24.027", "Si 5.770 3.798 25.384", "Si -0.003 7.640 26.770", "Si -0.003 1.878 28.123", "Si 1.930 5.694 29.486", "Si 1.914 -0.067 30.824", "Si 3.863 3.771 32.311", "Si 1.922 1.890 18.576", "Si 1.922 3.812 19.939", "Si 3.845 7.656 21.300", "Si 3.845 1.877 22.666", "Si 5.773 5.725 24.024", "Si 5.776 7.644 25.393", "Si -0.005 3.792 26.747", "Si -0.004 5.701 28.127", "Si 1.938 1.863 29.472", "Si 1.966 3.767 30.864", "Si 3.843 -0.070 32.174", "Si 5.770 5.739 18.575", "Si 5.769 7.662 19.936", "Si 7.694 3.806 21.298", "Si 7.693 5.730 22.657", "Si 1.916 1.872 24.023", "Si 1.915 3.799 25.379", "Si 3.842 7.638 26.738", "Si 3.840 1.865 28.087", "Si 5.752 5.703 29.469", "Si 5.753 -0.057 30.800", "Si -0.008 3.758 32.136", "Si 5.770 1.890 18.575", "Si 5.768 3.812 19.938", "Si 7.694 7.657 21.297", "Si 7.693 1.879 22.659", "Si 1.915 5.727 24.021", "Si 1.911 7.646 25.388", "Si 3.839 3.794 26.735", "Si 3.837 5.713 28.101", "Si 5.749 1.874 29.459", "Si 5.733 3.783 30.845", "Si 7.669 -0.055 32.155", "Si 3.865 5.776 33.617", "Si 5.808 1.746 34.990", "Si 5.685 3.748 36.196", "Si 3.853 1.770 33.629", "Si 5.858 5.724 34.917", "Si 6.632 7.560 36.265", "Si -0.007 5.688 33.451", "Si 1.866 1.767 34.915", "Si 1.876 3.821 36.063", "Si 6.012 6.947 38.517", "Si 7.672 1.862 33.526", "Si 1.854 5.820 34.870", "Si 1.407 7.626 36.367", "Si 3.661 4.071 37.541", "Er 5.741 4.057 39.368", "Er 3.092 6.742 39.126", "Er 0.420 1.260 38.937", "As 0.005 3.754 37.499", "Si 3.275 2.153 38.941", "Si 5.250 1.179 39.622", "Si 0.293 6.097 39.596", "Er 3.386 1.729 41.829", "Er 0.679 4.485 41.883", "Er 5.807 6.837 41.667", "Si 6.708 1.994 41.463", "Si 0.919 7.641 41.466", "Si 3.512 4.591 41.080", "Si 2.893 6.556 42.188", "Si 5.475 3.912 42.236", "Er 1.048 7.059 44.392", "Er 6.006 2.068 44.407", "Er 3.427 4.488 44.222", "Si 4.218 7.349 44.054", "Si 6.274 5.298 44.101", "Si 1.085 2.148 43.539", "Si 0.536 4.135 44.768", "Si 3.074 1.600 44.757", "Er 6.339 4.634 46.965", "Er 3.603 7.382 46.947", "Er 1.038 2.081 46.782", "Si 1.861 4.927 46.644", "Si 3.894 2.893 46.632", "Si 6.409 7.434 46.091", "Si 5.850 1.725 47.320", "Si 0.697 6.886 47.318", "Er 3.962 2.247 49.483", "Er 1.212 5.001 49.490", "Er 6.361 7.391 49.312", "Si 7.198 2.523 49.227", "Si 1.488 0.529 49.225", "Si 4.026 5.062 48.676", "Si 3.453 7.035 49.895", "Si 6.001 4.485 49.897", "Er 1.565 7.548 52.061", "Er 6.525 2.588 52.061", "Er 3.952 4.975 51.882", "Si 4.786 0.121 51.748", "Si 6.797 5.809 51.748", "Si 1.627 2.650 51.205", "Si 1.063 4.636 52.427", "Si 3.613 2.085 52.427"]}, "notes_on_the_results": {"warnings": ["On some of the other sites r²SCAN's Fermi level reaches a band edge, which limits their shifts.", "In r²SCAN the segregation energy from Si changes by +0.21 eV at the lower density, so the main value isn't a lone dopant's."]}, "run_times": ["r²SCAN relaxation in our DFT code, 31 runs (145 to 146 atoms): 151 to 329 s each on 16 vCPUs (AMD EPYC).", "search of the dopant's sites with the learned potential PET-MAD (145 atoms): 599 s on 16 vCPUs (AMD EPYC).", "r²SCAN single point in our DFT code, 20 runs (2 to 145 atoms): 3 to 476 s each on 16 vCPUs (AMD EPYC).", "HSE06 single point in our DFT code, 6 runs (145 atoms): 2,883 to 5,384 s each on 60 vCPUs (Intel Xeon).", "r²SCAN relaxation in our DFT code, 5 runs (580 atoms): 565 to 1,790 s each on 60 vCPUs (AMD EPYC, Intel Xeon).", "r²SCAN single point in our DFT code (580 atoms): 306 s on 32 vCPUs (AMD EPYC).", "run in our DFT code that needed a larger machine, 4 runs (580 atoms): 734 to 833 s each on 32 vCPUs (AMD EPYC).", "r²SCAN single point in our DFT code, 4 runs (580 atoms): 479 to 841 s each on 60 vCPUs (Intel Xeon).", "r²SCAN band edges of a bulk crystal in our DFT code, 2 runs (2 atoms): 5 s each on 16 vCPUs (AMD EPYC).", "HSE06 band edges of a bulk crystal in our DFT code (2 atoms): 7 s on 16 vCPUs (AMD EPYC)."]}